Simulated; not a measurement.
{"formula": "Na2CoCl4", "space_group": "Pnma", "property": "dielectric response", "method": {"name": "r²SCAN+U (U = 2.3 eV on Co) finite displacements for the vibrations and the Born charges, by forces and Berry phases, and HSE06 perturbation theory for the electronic permittivity, at 0 K, in its magnetic order", "program": "dft", "known_error": "In our tests of this method on magnetic insulators in which HSE06 gave a value, most of them with a U, the electronic permittivity was typically 5% from the measured one (12 crystals, whose mean errors reached 10%), and the static one typically 7% (15, many measured at room temperature, whose mean errors reached 21%)."}, "notes": ["Perturbation theory here doesn't take r²SCAN with spin, so the electronic permittivity is HSE06's, on the same structure.", "The indices and the reflectance, at normal incidence, hold well below the gap and above the vibrations, and the polarisability is by Clausius and Mossotti's relation. A single permittivity is a mean over directions, and the single index and the reflectance follow from the mean electronic permittivity. The principal indices are listed lowest first, and the birefringence is their spread.", "Tensors have x along a and y in the plane of a and b, and a Born tensor is that of the atom at its site's listed position, with a row for each direction of the field. An element's sites are numbered in the structure's order.", "The listed frequencies are harmonic, at Γ and transverse, with each degenerate set given once. Stability away from Γ wasn't calculated.", "The remaining notes are on the crystal's structure and ground state.", "In our tests on five chlorides and bromides, the gap in r²SCAN with a U was up to 1.5 eV too narrow.", "r²SCAN+U can choose the wrong magnetic order, or give one to a crystal that really has none."], "caution": "The crystal's structure or ground state is in some doubt; see the notes after the results.", "values": {"static_permittivity": 4.56, "electronic_permittivity": 2.47, "ionic_permittivity": 2.08, "refractive_index": 1.57, "principal_refractive_indices": [1.559, 1.565, 1.593], "birefringence": 0.034, "reflectance_below_the_gap": 0.05, "electronic_polarisability_Å3_per_formula_unit": 13.8, "static_permittivity_tensor": [[4.47, 0, 0], [0, 4.52, 0], [0, 0, 4.68]], "electronic_permittivity_tensor": [[2.43, 0, 0], [0, 2.45, 0], [0, 0, 2.54]], "born_charges_e": [{"site": "Na1", "mean": 1.08, "tensor": [[0.92, -0.19, 0.07], [-0.15, 1.09, -0.11], [-0.03, 0.03, 1.22]]}, {"site": "Na2", "mean": 1.15, "tensor": [[1.26, 0, 0.05], [0, 1.13, 0], [-0.04, 0, 1.07]]}, {"site": "Co", "mean": 1.7, "tensor": [[1.55, 0, 0.01], [0, 1.66, 0], [0.02, 0, 1.89]]}, {"site": "Cl1", "mean": -0.96, "tensor": [[-1.27, 0, -0.12], [0, -0.74, 0], [-0.1, 0, -0.87]]}, {"site": "Cl2", "mean": -1.0, "tensor": [[-0.71, 0, 0], [0, -0.72, 0], [0, 0, -1.56]]}, {"site": "Cl3", "mean": -0.99, "tensor": [[-0.88, 0.21, 0.08], [0.26, -1.21, -0.12], [0.08, -0.09, -0.87]]}], "infrared_active_frequencies_cm-1": [43, 55, 61, 82, 83, 88, 94, 95, 102, 107, 115, 125, 135, 142, 148, 162, 163, 165, 167, 168, 171, 172, 176, 183, 186, 192, 207, 210, 275, 275, 291, 297, 317, 319, 320], "permittivity_that_each_adds": [0.01, 0.01, 0.0, 0.05, 0.0, 0.04, 0.02, 0.0, 0.0, 0.0, 0.03, 0.01, 0.05, 0.16, 0.01, 0.21, 0.02, 0.21, 0.07, 0.17, 0.13, 0.15, 0.03, 0.11, 0.02, 0.15, 0.02, 0.06, 0.0, 0.01, 0.13, 0.1, 0.09, 0.01, 0.0], "other_optical_frequencies_cm-1": [34, 47, 49, 53, 60, 61, 65, 72, 79, 81, 88, 97, 100, 102, 106, 106, 106, 110, 110, 118, 120, 127, 128, 138, 151, 153, 155, 159, 162, 164, 166, 167, 169, 171, 185, 192, 201, 274, 277, 288, 291, 291, 299, 300, 316, 319], "highest_polar_longitudinal_frequency_cm-1": 343}, "measured": ["Measured: refractive index 1.58 (at 589 nm, greatest principal value)."], "structure": {"cell": {"a": 13.681, "b": 8.031, "c": 6.403}, "sites": [["Na", "4a", 0, 0, 0], ["Na", "4c", 0.2308, 0.25, 0.4912], ["Co", "4c", 0.4089, 0.25, 0.9102], ["Cl", "4c", 0.0631, 0.25, 0.7321], ["Cl", "4c", 0.4089, 0.25, 0.2646], ["Cl", "8d", 0.1658, 0.5247, 0.2598]], "relaxed_in": "r²SCAN+U (U = 2.3 eV on Co)", "starting_structure": "a calculated one from the Materials Project"}, "ground_state": {"method": "r²SCAN+U", "program": "dft", "energy_above_hull_meV_per_atom": 6, "magnetic_order": "antiferromagnetic", "kind_of_order_is_decided_in_this_method": false}, "notes_on_the_results": {"notes": ["Of the 2.08 that the ions add to the mean permittivity, 0.21 comes from the vibration at 162 cm⁻¹ (kinetic energy 77% Na and 21% Cl), 0.21 from that at 165 cm⁻¹ (52% Na and 46% Cl) and 0.17 from that at 168 cm⁻¹ (85% Na and 13% Cl). The lowest vibration that adds 0.1 or more is at 142 cm⁻¹ (69% Cl and 25% Na), and adds 0.16. The polar vibrations' mean frequency, weighted by what each adds and taken over inverse squares, is 169 cm⁻¹. That leaves out those under 88 cm⁻¹, which together add only 0.07.", "The lowest optical vibration's kinetic energy is 59% Cl, 23% Co and 19% Na, and the highest one's 56% Cl and 44% Co.", "The structure's symmetry forbids piezoelectricity.", "For comparison, the crystal was relaxed again and calculated wholly in PBEsol, with a U of 3.32 eV on Co. Its volume there is 0.3% smaller. Its gap on the k-mesh is then 2.95 eV. That gives a mean electronic permittivity of 2.70 and a static one of 5.02, with the lowest vibration at 30 cm⁻¹. That relaxation, and any run in PBEsol with phonons or Berry phases, count in this record's times, but not in its values.", "The remaining notes are on the crystal's structure and ground state.", "The magnetic order is undecided, since the lowest states are too close to rank with confidence.", "The gap depends on the order: in r²SCAN+U and on the same k-points, another state, with a net moment of 3.0 μB per formula unit, has a gap that is 0.11 eV narrower."]}, "run_times": {"this_property": ["r²SCAN+U finite-difference Γ-point phonons with their ground state (28 atoms, 18 k-points, spin-polarised): 16 min on 16 vCPUs (AMD EPYC).", "r²SCAN+U single point with Berry-phase polarisation, 26 runs (28 atoms, 24 k-points, spin-polarised): 22 to 44 s each on 16 vCPUs (AMD EPYC), summing to 13 min.", "HSE06 single point (28 atoms, 4 k-points, spin-polarised): 5.6 min on 16 vCPUs (AMD EPYC).", "HSE06 DFPT permittivity and Born charges with their ground state (28 atoms, 4 k-points, spin-polarised): 24 min on 32 vCPUs (AMD EPYC).", "PBEsol+U single point, 2 runs (28 atoms, 18 k-points, spin-polarised): 42 to 43 s each on 4 vCPUs (AMD EPYC).", "PBEsol+U single point (28 atoms, 60 k-points, spin-polarised): 35 s on 16 vCPUs (AMD EPYC).", "PBEsol+U search for the lowest filling of the orbitals (28 atoms, 4 k-points, spin-polarised, light settings): 64 s on 4 vCPUs (AMD EPYC).", "PBEsol+U relaxation (28 atoms, 18 k-points, spin-polarised, 4 steps): 24 s on 16 vCPUs (AMD EPYC).", "PBEsol+U single point with band energies, 2 runs (28 atoms, 60 k-points, spin-polarised): 46 s (bands at 26 k-points) and 78 s (bands at 80 k-points) on 16 vCPUs (AMD EPYC).", "PBEsol+U DFPT Γ-point phonons, permittivity and Born charges with their ground state (28 atoms, 24 k-points, further k-points of its own for the field's response, spin-polarised): 4.5 min on 16 vCPUs (AMD EPYC).", "Together these used 24 vCPU-hours."]}}